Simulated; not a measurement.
{"formula": "SrCd3Cl8", "space_group": "R-3m", "property": "band gap", "method": {"name": "HSE06, without phonons or spin–orbit coupling, but for the values that name the coupling", "program": "dft"}, "structure": {"cell": {"a": 7.949, "c": 17.243}, "sites": [["Sr", "3a", 0, 0, 0], ["Cd", "9e", 0.5, 0, 0], ["Cl", "6c", 0, 0, 0.2504], ["Cl", "18h", 0.1542, 0.8458, 0.5838]], "relaxed_in": "r²SCAN+rVV10", "starting_structure": "a calculated one from the Alexandria database"}, "values": {"band_gap_eV": 4.82, "gap_type": "direct", "valence_top_at": "Γ", "conduction_bottom_at": "Γ", "least_direct_gap_eV": 4.82, "band_gap_with_spin_orbit_eV": 4.81}, "ground_state": {"method": "r²SCAN+rVV10", "program": "dft", "energy_above_hull_meV_per_atom": 48, "band_gap_eV": 3.99, "magnetic_order": "none"}, "notes_on_the_results": {"notes": ["The gap with spin–orbit coupling is HSE06's, less the 0.01 eV that the coupling takes from the gap in r²SCAN on this structure."], "on_the_method": {"known_error": "In our tests on ten ionic halides to which it gave 4 to 6 eV, HSE06 was 1.1 to 2.6 eV narrower than the measured band gap."}}, "run_times": {"this_property": ["HSE06 single point with band energies (12 atoms, 3×3×3 k-mesh, bands at 3 k-points): 36 s on 16 vCPUs (Intel Xeon).", "r²SCAN single point, 2 runs (12 atoms): 9 s (3×3×3 k-mesh) and 19 s (5×5×5 k-mesh) on 4 vCPUs (Intel Xeon).", "r²SCAN single point with band energies, 2 runs (12 atoms, 3×3×3 k-mesh): 10 s (bands at 3 k-points) and 21 s (bands at 49 k-points) on 4 vCPUs (Intel Xeon).", "r²SCAN+SOC single point with band energies (12 atoms, 3×3×3 k-mesh, with a search for the band edges over many further k-points): 14 s on 16 vCPUs (Intel Xeon).", "Together these used 17 vCPU-minutes.", "Of these, the runs added for a study of the band edges with spin–orbit coupling (methods run: r²SCAN, r²SCAN+SOC) used 7.7 vCPU-minutes.", "A calculation may also rest on runs that weren't added for it."]}}